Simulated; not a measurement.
{"formula": "AgMg2GaTe4", "space_group": "I-42m", "property": "point defect", "of": {"defect": "Sr on Ag's site"}, "method": {"name": "r²SCAN+rVV10 supercell at one k-point, searched from several starting structures in PBEsol, corrected for its size, and set against HSE06's band edges", "program": "VASP 6.6.1, with our DFT code for the band edges and the permittivity, and pydefect 0.10.1 for the correction", "known_error": "Twenty donors' levels were 0.15 eV from measured ones on average, but the seven deeper than 0.1 eV were 0.4 off and the worst 1.4; formation energies were 0.5 eV off for Schottky and Frenkel pairs, nearly all in halides, and a like calculation of neutral oxygen vacancies was 0.8 eV off."}, "notes": ["Charges from +1 to −1 were calculated, in a supercell of 48 atoms whose images lie 11.9 Å apart. There, at one mean-value k-point, away from Γ, VASP relaxed eleven defect structures with PBEsol, and then, with r²SCAN+rVV10, the best at each charge that the defect held. A relaxation stops, often at its first step in the second functional, once it is predicted to gain under 4 meV more in the first or 8 meV in the second, and that gain is counted. One that runs out of steps may have up to 50 meV left. The size correction (after Kumagai and Oba) uses a static permittivity of 8.9.", "Only the nearest neighbours are listed, so longer bonds may be left out.", "The remaining notes are on the crystal's structure and ground state.", "r²SCAN+rVV10 puts Cu's and Ag's filled d levels too high, so such a compound's gap is typically 0.6 to 1.1 eV too narrow, and can close.", "With spin–orbit coupling a gap in r²SCAN+rVV10 is usually too narrow, so it needn't be nearer the real one than the gap without."], "caution": "Some of these results are doubtful; see the notes after them.", "structure": {"cell": {"a": 6.403, "c": 12.398}, "sites": [["Ag", "2a", 0, 0, 0], ["Mg", "4d", 0, 0.5, 0.25], ["Ga", "2b", 0, 0, 0.5], ["Te", "8i", 0.2383, 0.2383, 0.3792]], "relaxed_in": "r²SCAN+rVV10", "starting_structure": "a calculated one from the Alexandria database"}, "values": {"stable_charges": null, "transition_levels": null, "formation_energy_with_fermi_level_at_valence_band_top_eV": null, "formation_energy_with_fermi_level_in_mid_gap_eV": null}, "ground_state": {"method": "r²SCAN+rVV10", "program": "our DFT code", "energy_above_hull_meV_per_atom": 15, "magnetic_order": "none"}, "notes_on_the_results": {"notes": ["The band edges are HSE06's, by our DFT code, 2.2 eV apart. Aligned by the mean electrostatic potential, HSE06's valence-band top lies 0.29 eV below r²SCAN+rVV10's, and its conduction-band bottom 0.16 eV above r²SCAN+rVV10's, whose gap is 1.73 eV with the supercell's settings. These values leave out spin–orbit coupling, which narrows the ground state's gap by 0.20 eV. Unless it is said below, a deep level stays put while those edges move, so its depth changes by that edge's shift.", "The defect's levels aren't settled, since at a charge of −1 the whole cell rearranged. Started from the same rearrangement, the perfect supercell gains nothing that matters in PBEsol, so the rearrangement is the defect's own, and reaches too far for this cell.", "The study goes on without counting those runs of the defect, so none of the numbers below is settled. As the Fermi level rises through the gap, the defect's charge goes from +1 to 0. (+1/0) lies 1.95 eV above the valence-band top and 0.23 eV below the conduction-band bottom: its electron traps itself on a single Ga (one with 4 Te neighbours). That comes from the closed shell's own orbital, counted from the band edge, which avoids the self-interaction that spreads such a carrier. This level moves with that edge, so HSE06's shift is no part of its depth. In our tests an electron that spreads this far over its neighbours came out up to 1 eV deeper than in HSE06, where that charge often wasn't stable.", "At a charge of +1, it has 4 Te at 3.12 Å, where Ag had 4 Te at 2.80 Å. At a charge of 0 the defect has the trapped electron. 36% of its orbital is on one Ga, with 43% in all on four Te nearby. The Ga's 4 bonds to Te, of 2.61 to 2.64 Å, lengthen by 0.13 Å.", "Formation energy, not settled: 1.42 eV with the Fermi level in mid-gap (0.33 eV at the valence-band top and 2.28 eV at the conduction-band bottom), under the conditions of growth that favour the defect most, with chemical potentials, counted from the elements at 0 K, of −3.72 eV for Sr and 0.00 eV for Ag, in equilibrium with elemental Ag, solid AgGaTe₂ from the Materials Project and solid SrGa₂Te₄ from the Materials Project. These energies put the crystal 15 meV per atom above its competing phases of other formulas, which is within the functional's error, so it is taken as level with them, which narrows the chemical potentials' range or fixes them.", "At a charge of 0 the defect can capture a hole from the valence-band top, which frees 1.95 eV. Its luminescence isn't settled, since its levels aren't, so these numbers are only for information. The atoms then move, by 4.6 amu^½ Å in mass-weighted distance, and give 0.33 eV to phonons, so the emission peaks at 1.61 eV. Of that relaxation, 0.05 eV is the correction for the cell's size, mostly for the ions' polarisation beyond it. The motion and its forces are only those within the cell. By the forces that set off that motion, the phonons' mean energy is 19 meV, and so the Huang–Rhys factor is 18. That makes the band 0.19 eV wide at half its height in the cold, and 0.32 eV at 300 K. The two states' parabolas cross 1.9 eV up, which is the classical barrier to capture without light. Any error in HSE06's gap passes into these energies.", "At a charge of −1 at least one starting structure didn't settle, or rearranged the whole cell, and is left out.", "These further numbers aren't settled. A state at a charge of −1 isn't counted, since the whole cell rearranged. If it is counted, then by r²SCAN+rVV10's own states, at +1 and −1, without the trapped one, (+1/−1) lies 0.29 eV below the conduction-band bottom."]}, "run_times": {"this_property": ["Our DFT code, r²SCAN single point, 2 runs (8 atoms): 10 s (36 k-points) and 12 s (147 k-points) on 4 vCPUs (AMD EPYC).", "Our DFT code, r²SCAN single point with band energies, 3 runs (8 atoms): from 8 s (36 k-points, bands at 3 k-points) to 14 s (36 k-points, bands at 39 k-points) on 4 vCPUs (AMD EPYC), summing to 35 s.", "Our DFT code, HSE06 single point with band energies (8 atoms, 75 k-points, bands at 2 k-points): 93 s on 16 vCPUs (AMD EPYC).", "Our DFT code, r²SCAN DFPT Γ-point phonons, permittivity and Born charges with their ground state (8 atoms, 75 k-points, 7×7×7 k-mesh for the density and further k-points of its own for the field's response): 78 s on 16 vCPUs (AMD EPYC).", "pydefect, finite-size charge corrections, 18 runs: 2 to 3 s each on 4 vCPUs, summing to 42 s.", "Its runs, timed or not, include those on the perfect crystal, and any on an element, but not those behind its hull of competing phases."]}}